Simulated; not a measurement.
{"formula": "C38H30Ge2O2Pt", "space_group": "P-1", "property": "orbital make-up of the electronic states", "method": {"name": "r²SCAN+rVV10, with Löwdin's projections of the states", "program": "our DFT code", "known_error": "In our tests on 61 crystals, our DFT code and VASP agreed within 0.05 eV on a centre and 1 point on a share nine times in ten, but another choice of orbitals often changes a share by 10 to 60% of itself, and typically moves a centre by 0.1 eV, or by 0.3 for an early metal's d and 0.7 for a metal's p."}, "notes": ["Our DFT code projects the states on free atoms' orbitals, made orthogonal by Löwdin's method, and our own script averages over energy, so counts and shares are approximate.", "A shell's centre is the mean energy of the middle 80% of its filled states, over all its element's atoms, and its marks are the means around their 10% and 90% points. Its count includes its share of the bonds, so a formally empty shell has one too.", "What a shell has below the lowest energy that is counted, as in the 2s bands of N, O and F, is left out, so its count can be short.", "Energies are from the valence-band top, and states are counted down to −12 eV, or −17 for Ge 4s. A shell may have gaps between its marks, so its centre is a mean and needn't be a level. Weight in a distant band can pull a mark far out, and the centre too.", "The shares of the highest filled and the lowest empty state are means over any states that are degenerate with them. Those within 0.3 eV can differ, since a flatter band nearby can outweigh that state.", "The rest of the states lies in shells that aren't named, such as most elements' outer s, or in no orbital, as between the atoms. Most metals' empty p shells aren't projected on, so their neighbours' counts and shares take in part of that weight.", "These states are calculated without spin–orbit coupling, which would split Pt 5d."], "caution": "The crystal's structure or ground state is in some doubt; see the notes after the results.", "structure": {"cell": {"a": 8.37, "b": 9.33, "c": 11.227, "alpha": 72.99, "beta": 78.11, "gamma": 66.16}, "sites": [["Pt", "1a", 0, 0, 0], ["Ge", "2i", 0.1756, 0.0985, 0.8065], ["H", "2i", -0.0181, 0.4205, 0.8875], ["H", "2i", 0.0343, 0.3884, 0.5877], ["H", "2i", 0.0243, 0.0684, 0.2541], ["H", "2i", 0.0657, 0.6462, 0.8815], ["H", "2i", 0.1833, 0.5418, 0.5611], ["H", "2i", 0.1517, 0.3954, 0.3079], ["H", "2i", 0.2375, 0.9991, 0.4014], ["H", "2i", 0.2276, 0.3299, 0.0988], ["H", "2i", 0.3199, 0.7322, 0.5548], ["H", "2i", 0.3518, 0.959, 0.5809], ["H", "2i", 0.3671, 0.6391, 0.798], ["H", "2i", 0.3634, 0.2502, 0.4678], ["H", "2i", 0.4206, 0.5922, 0.2872], ["H", "2i", 0.4971, 0.1809, 0.7194], ["H", "2i", 0.4913, 0.8774, 0.949], ["C", "2i", 0.0208, 0.1553, 0.6776], ["C", "2i", 0.0251, 0.6967, 0.4098], ["C", "2i", 0.058, 0.9521, 0.3209], ["C", "2i", 0.1136, 0.4157, 0.8495], ["C", "2i", 0.147, 0.6569, 0.4933], ["C", "2i", 0.1608, 0.5438, 0.8464], ["C", "2i", 0.1793, 0.913, 0.4041], ["C", "2i", 0.1804, 0.7944, 0.0352], ["C", "2i", 0.2246, 0.7647, 0.49], ["C", "2i", 0.2335, 0.2826, 0.8046], ["C", "2i", 0.2767, 0.3039, 0.2868], ["C", "2i", 0.3291, 0.5406, 0.7989], ["C", "2i", 0.3183, 0.2667, 0.17], ["C", "2i", 0.4, 0.9326, 0.7683], ["C", "2i", 0.4013, 0.2823, 0.7552], ["C", "2i", 0.3955, 0.2224, 0.3763], ["C", "2i", 0.444, 0.8955, 0.6512], ["C", "2i", 0.4487, 0.4104, 0.7519], ["C", "2i", 0.4786, 0.1493, 0.1429], ["O", "2i", 0.2877, 0.6695, 0.0565]], "relaxed_in": "r²SCAN+rVV10", "starting_structure": "a measured one from the Crystallography Open Database"}, "values": {"filled_shells": {"Pt 5d": {"electrons_per_atom": 8.7, "centre_eV": -3.28, "lower_mark_eV": -7.6, "upper_mark_eV": -1.9}, "Ge 4s": {"electrons_per_atom": 1.1, "centre_eV": -8.25, "lower_mark_eV": -12.2, "upper_mark_eV": -3.5}, "Ge 4p": {"electrons_per_atom": 2.1, "centre_eV": -2.77, "lower_mark_eV": -7.1, "upper_mark_eV": -0.2}, "H 1s": {"electrons_per_atom": 0.7, "centre_eV": -5.88, "lower_mark_eV": -10.0, "upper_mark_eV": -3.0}, "C 2p": {"electrons_per_atom": 2.9, "centre_eV": -4.68, "lower_mark_eV": -9.5, "upper_mark_eV": -1.2}, "O 2p": {"electrons_per_atom": 4.3, "centre_eV": -7.23, "lower_mark_eV": -9.3, "upper_mark_eV": -4.4}}, "shares_within_0.3_eV_of_the_valence_band_top_percent": {"C 2p": 49, "Ge 4p": 34, "O 2p": 6, "Ge 4s": 4, "H 1s": 1, "the rest": 5}, "shares_within_0.3_eV_of_the_conduction_band_bottom_percent": {"C 2p": 58, "O 2p": 25, "Ge 4p": 3, "H 1s": 1, "the rest": 14}, "shares_of_the_highest_filled_state_percent": {"C 2p": 51, "Ge 4p": 33, "O 2p": 6, "Ge 4s": 4, "H 1s": 1, "the rest": 5}, "shares_of_the_lowest_empty_state_percent": {"C 2p": 57, "O 2p": 25, "Ge 4p": 3, "H 1s": 1, "the rest": 14}}, "ground_state": {"method": "r²SCAN+rVV10", "program": "our DFT code", "energy_above_hull_meV_per_atom": 223, "magnetic_order": "none"}, "notes_on_the_results": {"notes": ["The remaining notes are on the crystal's structure and ground state.", "Its volume ends 7% smaller than in the measured structure from which it began. The calculation leaves out thermal and zero-point expansion.", "In our tests on crystals of molecules, so narrow a gap in r²SCAN+rVV10 was typically 25 to 40% narrower than HSE06's."]}, "run_times": {"this_property": ["Our DFT code, r²SCAN+rVV10 single point with density of states (73 atoms, 36 k-points, 336-point k-mesh for the density of states): 3.6 min on 16 vCPUs (AMD EPYC)."]}}